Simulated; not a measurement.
{"formula": "InSbS", "space_group": "C2/m", "property": "surface energy and band edges", "of": {"face": "(4 0 -1)", "termination": "Sb, with In at 0.66 Å beneath it as cut"}, "method": {"name": "r²SCAN+rVV10 on a slab, with HSE06 for the band edges that are marked so", "program": "dft", "known_error": "In our tests on ten faces, ionisation energies were on average 0.4 eV off in HSE06 and 0.8 in r²SCAN, and up to 1.1 and 1.7 too low (MgO), and seven faces' affinities 0.3 and 0.4 eV off on average, and up to 0.9 and 1.2; the surface energy is untested."}, "notes": ["Layers, chains or molecules can stay where the learned potential left them, with forces under the limit, so the outer atoms' moves are unsure.", "The cut breaks 3.5 In–S (2.59 Å) bonds per nm², for the two new faces together.", "The slab is bare and stoichiometric. A learned potential (PET-OMat) chose its cut and starting positions, from which r²SCAN+rVV10 relaxed it, with its middle held. A reconstruction may have been missed.", "The values leave out spin–orbit coupling.", "The remaining notes are on the crystal's structure and ground state.", "Without spin–orbit coupling, a narrow gap in r²SCAN+rVV10 of a compound of Sb, Te, Hg or Tl can be too wide as well as too narrow."], "caution": "The crystal's structure or ground state is in some doubt; see the notes after the results.", "structure": {"cell": {"a": 12.235, "b": 3.984, "c": 7.87, "beta": 112.81}, "sites": [["In", "4i", 0.176, 0, 0.1063], ["Sb", "4i", 0.1584, 0, 0.448], ["S", "4i", 0.3891, 0, 0.1122]], "relaxed_in": "r²SCAN+rVV10", "starting_structure": "a calculated one from the Alexandria database", "slab": {"atoms": 42, "thickness_A": 21.4, "surface_cell": {"a": 3.98, "b": 14.65, "gamma": 82.2}}}, "values": {"surface_energy_J_per_m2": 0.35, "ionisation_energy_eV": 5.22, "electron_affinity_eV": 4.1, "ionisation_energy_hse06_eV": 5.35, "electron_affinity_hse06_eV": 3.94, "gap_at_face_eV": 1.13, "tensile_surface_stress_averaged_over_directions_N_per_m": 0.2, "outer_atoms_move_out_from_slab_middle_A": {"Sb": -0.02}}, "ground_state": {"method": "r²SCAN+rVV10", "program": "dft", "energy_above_hull_meV_per_atom": 57, "magnetic_order": "none"}, "notes_on_the_results": {"notes": ["The remaining notes are on the crystal's structure and ground state.", "The crystal lies 57 meV per atom above another structure of this formula, one from our own calculations in space group Pnma."]}, "run_times": {"this_property": ["The learned potential PET-OMat, first guess at the structure, which DFT may not use (6 atoms): 9 s on 4 vCPUs (AMD EPYC).", "The learned potential PET-OMat, screening and relaxations of candidate slabs, 2 runs (at most 128 atoms): 46 s (1 face) and 2.1 min (13 faces) on 16 vCPUs.", "r²SCAN+rVV10 relaxation in a fixed cell (18 atoms, 15 k-points, cell with vacuum, 4 steps): 15 s on 16 vCPUs (Intel Xeon).", "r²SCAN+rVV10 single point, 2 runs: 9 s (6 atoms, 90 k-points) and 41 s (18 atoms, 18 k-points, cell with vacuum) on 4 vCPUs.", "r²SCAN+rVV10 relaxation in a fixed cell, 3 runs (cell with vacuum): from 15 s (24 atoms, 15 k-points, 2 steps) to 38 s (42 atoms, 10 k-points, 5 steps) on 16 vCPUs (AMD EPYC), summing to 80 s.", "r²SCAN+rVV10 single point, 3 runs (cell with vacuum): from 12 s (24 atoms, 18 k-points) to 29 s (42 atoms, 12 k-points) on 16 vCPUs (AMD EPYC), summing to 58 s.", "r²SCAN+rVV10 single point, 3 runs: from 10 s (6 atoms, 96 k-points) to 21 s (30 atoms, 4 k-points, cell with vacuum) on 4 vCPUs (AMD EPYC), summing to 45 s.", "r²SCAN+rVV10 single point with band energies, 2 runs (cell with vacuum): 25 s (24 atoms, 18 k-points, bands at 26 k-points) and 76 s (42 atoms, 12 k-points, bands at 24 k-points) on 16 vCPUs (AMD EPYC).", "r²SCAN+rVV10 single point with band energies, 2 runs (6 atoms, bands at 1 k-point): 5 s (48 k-points) and 7 s (108 k-points) on 4 vCPUs (AMD EPYC).", "HSE06 single point with band energies (6 atoms, 108 k-points, bands at 5 k-points): 18 s on 16 vCPUs (AMD EPYC).", "HSE06 single point, 2 runs (cell with vacuum): 31 s (18 atoms, 8 k-points) and 51 s (30 atoms, 4 k-points) on 16 vCPUs (AMD EPYC).", "Together these used 2.5 vCPU-hours.", "These runs were for 2 cuts of its faces together."]}}